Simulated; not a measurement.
{"formula": "Li2PbSiSe4", "space_group": "Cm", "property": "Bader charges", "method": {"name": "r²SCAN, with Bader's analysis of the density", "program": "our DFT code", "known_error": "In our tests on over 100 crystals, our DFT code's and VASP's mean charges of an element differed by 0.01 e in the median, and by about 0.3 e at most, in perchlorates, where our DFT code's match a calculation with all the electrons."}, "notes": ["A Bader charge is not an oxidation state: in a salt it's usually smaller, and in an alloy it also counts how the atoms share the space.", "Our own script averages the atoms' charges, and gives any maximum of the density on a bond between two like atoms of a non-metal or metalloid to those atoms.", "The values leave out spin–orbit coupling.", "The remaining notes are on the crystal's structure and ground state.", "The gap in r²SCAN is typically 20 to 30% too narrow, by our tests.", "With spin–orbit coupling a gap in r²SCAN is usually too narrow, so it needn't be nearer the real one than the gap without."], "structure": {"cell": {"a": 8.153, "b": 9.628, "c": 6.296, "beta": 129.84}, "sites": [["Li", "4b", 0, 0.2497, 0], ["Pb", "2a", 0.0249, 0, 0.5332], ["Si", "2a", 0.4956, 0, 0.4906], ["Se", "2a", 0.1455, 0, 0.098], ["Se", "2a", 0.5162, 0, 0.8688], ["Se", "4b", 0.1593, 0.3061, 0.4999]], "relaxed_in": "r²SCAN", "starting_structure": "a calculated one from the Open Quantum Materials Database"}, "values": {"mean_charges_e": {"Li": 0.89, "Pb": 1.03, "Si": 2.26, "Se": -1.27}, "mean_basin_volumes_Å3": {"Li": 4.0, "Pb": 26.9, "Si": 8.0, "Se": 36.7}}, "ground_state": {"method": "r²SCAN", "program": "our DFT code", "energy_above_hull_meV_per_atom": 6, "magnetic_order": "none"}, "run_times": {"this_property": ["Our DFT code, r²SCAN single point with Bader charges (8 atoms, 192 k-points): 24 s on 4 vCPUs (AMD EPYC)."]}}